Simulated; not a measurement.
{"formula": "NaTlBeF4", "space_group": "P2_1/m", "property": "orbital make-up of the electronic states", "method": {"name": "r²SCAN+rVV10, with Löwdin's projections of the states", "program": "our DFT code", "known_error": "In our tests on 61 crystals, our DFT code and VASP agreed within 0.05 eV on a centre and 1 point on a share nine times in ten, but another choice of orbitals often changes a share by 10 to 60% of itself, and typically moves a centre by 0.1 eV, or by 0.3 for an early metal's d and 0.7 for a metal's p."}, "notes": ["Our DFT code projects the states on free atoms' orbitals, made orthogonal by Löwdin's method, and our own script averages over energy, so counts and shares are approximate.", "A shell's centre is the mean energy of the middle 80% of its filled states, over all its element's atoms, and its marks are the means around their 10% and 90% points. Its count includes its share of the bonds, so a formally empty shell has one too.", "What a shell has below the lowest energy that is counted, as in the 2s bands of N, O and F, is left out, so its count can be short.", "Energies are from the valence-band top, and states are counted down to −12 eV, or −17 for Tl 6s. A shell may have gaps between its marks, so its centre is a mean and needn't be a level. Weight in a distant band can pull a mark far out, and the centre too.", "The shares of the highest filled and the lowest empty state are means over any states that are degenerate with them. Those within 0.3 eV can differ, since a flatter band nearby can outweigh that state.", "The rest of the states lies in shells that aren't named, such as most elements' outer s, or in no orbital, as between the atoms. Most metals' empty p shells aren't projected on, so their neighbours' counts and shares take in part of that weight.", "These states are calculated without spin–orbit coupling, which would split Tl 6p.", "The remaining notes are on the crystal's structure and ground state.", "Without spin–orbit coupling, the gap in r²SCAN+rVV10 of a halide of Tl or Pb is typically about 10% too narrow.", "With spin–orbit coupling a gap in r²SCAN+rVV10 is usually too narrow, so it needn't be nearer the real one than the gap without."], "structure": {"cell": {"a": 4.958, "b": 5.361, "c": 7.309, "beta": 100.31}, "sites": [["Na", "2e", 0.1893, 0.25, 0.4777], ["Tl", "2e", 0.7889, 0.25, 0.885], ["Be", "2e", 0.6642, 0.25, 0.3147], ["F", "2e", 0.3721, 0.25, 0.2024], ["F", "2e", 0.6499, 0.25, 0.5273], ["F", "4f", 0.168, 0.5166, 0.718]], "relaxed_in": "r²SCAN+rVV10", "starting_structure": "a calculated one from the Alexandria database"}, "values": {"filled_shells": {"Tl 6s": {"electrons_per_atom": 1.8, "centre_eV": -1.5, "lower_mark_eV": -4.7, "upper_mark_eV": -0.2}, "Tl 6p": {"electrons_per_atom": 0.4, "centre_eV": -2.99, "lower_mark_eV": -4.6, "upper_mark_eV": -1.0}, "F 2p": {"electrons_per_atom": 5.7, "centre_eV": -2.63, "lower_mark_eV": -4.3, "upper_mark_eV": -1.5}}, "shares_within_0.3_eV_of_the_valence_band_top_percent": {"Tl 6s": 62, "F 2p": 34, "Tl 6p": 2, "the rest": 2}, "shares_within_0.3_eV_of_the_conduction_band_bottom_percent": {"Tl 6p": 82, "F 2p": 8, "Tl 6s": 1, "the rest": 10}, "shares_of_the_highest_filled_state_percent": {"Tl 6s": 56, "F 2p": 40, "Tl 6p": 2, "the rest": 2}, "shares_of_the_lowest_empty_state_percent": {"Tl 6p": 82, "F 2p": 7, "the rest": 10}}, "ground_state": {"method": "r²SCAN+rVV10", "program": "our DFT code", "energy_above_hull_meV_per_atom": 14, "magnetic_order": "none"}, "run_times": {"this_property": ["Our DFT code, r²SCAN+rVV10 single point with density of states (14 atoms, 100 k-points, 1,056-point k-mesh for the density of states): 33 s on 16 vCPUs (Intel Xeon)."]}}